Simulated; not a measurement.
{"formula": "ZrNi4Cu", "space_group": "F-43m", "property": "Bader charges", "method": {"name": "r²SCAN, with Bader's analysis of the density", "program": "our DFT code", "known_error": "In our tests on over 100 crystals, our DFT code's and VASP's mean charges of an element differed by 0.01 e in the median, and by about 0.3 e at most, in perchlorates, where our DFT code's match a calculation with all the electrons."}, "notes": ["A Bader charge is not an oxidation state: in a salt it's usually smaller, and in an alloy it also counts how the atoms share the space.", "Our own script averages the atoms' charges, and gives any maximum of the density on a bond between two like atoms of a non-metal or metalloid to those atoms.", "Electrons between the atoms, as in an electride, count as an atom's unless the density has a maximum there."], "structure": {"cell": {"a": 6.667}, "sites": [["Zr", "4a", 0, 0, 0], ["Ni", "16e", 0.6239, 0.6239, 0.6239], ["Cu", "4c", 0.25, 0.25, 0.25]], "relaxed_in": "r²SCAN", "starting_structure": "a calculated one from the Open Quantum Materials Database"}, "values": {"mean_charges_e": {"Zr": 1.69, "Ni": -0.4, "Cu": -0.11}, "mean_basin_volumes_Å3": {"Zr": 12.6, "Ni": 12.1, "Cu": 13.0}}, "ground_state": {"method": "r²SCAN", "program": "our DFT code", "energy_above_hull_meV_per_atom": 0, "magnetic_order": "none"}, "run_times": {"this_property": ["Our DFT code, r²SCAN single point with Bader charges (6 atoms, 11×11×11 k-mesh): 15 s on 4 vCPUs (AMD EPYC)."]}}